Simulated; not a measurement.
{"formula": "SrPtZn2Ga", "space_group": "Imm2", "property": "relaxed structure and formation energy", "method": {"name": "r²SCAN", "program": "our DFT code", "known_error": "On alloys and other crystals with few anions or none in our tests, it missed measured formation enthalpies by 0.05 eV per atom and volumes by 1.5% on average. Its competing phases and elements may have used any of our builds. Put on one zero, their energies agreed within 0.13 meV per atom in nine of ten, but about one magnetic run in fifty ended in another state."}, "notes": ["A learned potential took the relaxation's first steps, and DFT finished it. No distortion of lower symmetry was looked for, except any that an order of spins or orbitals brings, so the crystal may be unstable against one.", "The values with spin–orbit coupling rest on a further run, with no atom moved. All the others leave it out. In our tests on six compounds, our DFT code and VASP differed by 0.01 eV per atom on average in the coupling's effect on the formation energy.", "The hull is built from a list of measured and predicted phases of these elements, in the same method. Most of those were relaxed by a learned potential and then loosely by DFT, which in a few left the potential's cell as it was.", "In our tests the cohesive energies of 22 transition metals missed by 0.4 eV per atom on average, and a compound carries its elements' errors in proportion.", "The states at the Fermi level are averaged over about 0.1 eV.", "A label such as Zn1 counts that element's sites, in the structure's order.", "The formation energy is relative to fcc Sr (ferromagnetic in r²SCAN, unlike the real metal; the moments lower that metal by about 8 meV per Sr atom), fcc Pt, hcp Zn and α-Ga.", "Our list of phases has no other structure of this formula, so none was compared."], "values": {"formation_energy_eV_per_atom": -0.547, "energy_above_hull_meV_per_atom": 78, "cohesive_energy_eV_per_atom": 3.2, "band_gap_eV": 0.0, "states_at_fermi_level_per_eV_per_atom": 0.38, "unenhanced_sommerfeld_coefficient_mJ_per_K2_per_mol_of_atoms": 0.89, "density_g_per_cm3": 8.06, "volume_Å3_per_atom": 19.92, "magnetic_order": "none", "formation_energy_with_spin_orbit_eV_per_atom": -0.532, "band_gap_with_spin_orbit_eV": 0.0, "states_at_fermi_level_with_spin_orbit_per_eV_per_atom": 0.39, "dimensions_of_bonding": 3, "is_polar": true, "nearest_neighbours_Å": {"Pt–Ga": 2.52, "Zn–Zn": 2.53, "Sr–Pt": 3.36}, "neighbours": {"Sr": "4 Pt (2 at 3.36 and 2 at 3.41 Å), 8 Zn (4 at 3.37, 2 at 3.38 and 2 at 3.39 Å) and 4 Ga at 3.38 Å", "Pt": "2 Ga at 2.52 Å, 6 Zn (2 at 2.56 and 4 at 3.11 Å) and 4 Sr (2 at 3.36 and 2 at 3.41 Å)", "Zn1": "2 Zn at 2.53 Å, 2 Pt at 2.56 Å, 1 Ga at 2.62 Å and 4 Sr at 3.37 Å", "Zn2": "2 Zn at 2.53 Å, 2 Ga at 2.54 Å, 4 Pt at 3.11 Å and 4 Sr (2 at 3.38 and 2 at 3.39 Å) [distorted cuboctahedron]", "Ga": "2 Pt at 2.52 Å, 3 Zn (2 at 2.54 and 1 at 2.62 Å) and 4 Sr at 3.38 Å"}, "lowest_mixture_of_other_formulas": [{"formula": "Sr4Zn51", "space_group": "R-3", "share_of_atoms": 0.328, "formation_energy_eV_per_atom": -0.219, "structure_is_from": "the Materials Project"}, {"formula": "SrPtGa", "space_group": "P2_13", "share_of_atoms": 0.313, "formation_energy_eV_per_atom": -0.92, "structure_is_from": "Alexandria"}, {"formula": "SrPtGa2", "space_group": "Cmcm", "share_of_atoms": 0.191, "formation_energy_eV_per_atom": -0.835, "structure_is_by_analogy": true}, {"formula": "SrPt2Zn4", "space_group": "P4_2/mnm", "share_of_atoms": 0.167, "formation_energy_eV_per_atom": -0.633, "structure_is_by_analogy": true}], "energy_above_that_mixture_meV_per_atom": 78}, "structure": {"cell": {"a": 4.392, "b": 4.406, "c": 10.292}, "sites": [["Sr", "2a", 0, 0, 0], ["Pt", "2b", 0, 0.5, 0.2466], ["Zn", "2a", 0, 0, 0.3731], ["Zn", "2b", 0, 0.5, 0.751], ["Ga", "2a", 0, 0, 0.6274]], "relaxed_in": "r²SCAN", "before_relaxation": {"source": "a calculated one from the Alexandria database", "space_group": "Imm2", "cell": {"a": 4.371, "b": 4.471, "c": 10.497}, "sites": [["Sr", "2a", 0, 0, 0], ["Pt", "2b", 0, 0.5, 0.2489], ["Zn", "2a", 0, 0, 0.376], ["Zn", "2b", 0, 0.5, 0.7507], ["Ga", "2a", 0, 0, 0.626]]}}, "notes_on_the_results": {"notes": ["No lower state came from starting with parallel spins."]}, "run_times": {"relaxation_and_ground_state": ["The learned potential PET-MAD, first guess at the structure, which DFT may not use (5 atoms): 10 s on 4 vCPUs (Intel Xeon).", "Our DFT code, r²SCAN single point, 5 runs (5 atoms): from 9 s (120 k-points, spin-polarised) to 19 s (864 k-points) on 4 vCPUs (AMD EPYC), summing to 65 s.", "Our DFT code, r²SCAN relaxation (5 atoms, 432 k-points, 5 steps): 14 s on 4 vCPUs (AMD EPYC).", "Our DFT code, r²SCAN relaxation (5 atoms, 864 k-points, 5 steps): 15 s on 16 vCPUs (AMD EPYC).", "Our DFT code, r²SCAN single point with band energies (5 atoms, 480 k-points, bands at 348 k-points): 23 s on 4 vCPUs (AMD EPYC).", "Our DFT code, r²SCAN single point with density of states (5 atoms, 243 k-points, 1,944-point k-mesh for the density of states): 17 s on 4 vCPUs (AMD EPYC).", "Our DFT code, r²SCAN+SOC single point with density of states (5 atoms, 243 k-points, 1,944-point k-mesh for the density of states): 31 s on 16 vCPUs (Intel Xeon).", "Together these used 21 vCPU-minutes."]}}